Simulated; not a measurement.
{"formula": "CuSeF", "space_group": "C2/m", "property": "phonon spectrum", "method": {"name": "harmonic phonons by finite displacements in r²SCAN+rVV10", "program": "The DFT code for the forces and phonopy 4.13 for the interpolation, with our own scripts for the force constants and sums", "known_error": "In our tests on crystals that r²SCAN makes magnetic metals, the highest optical frequency at Γ, without any longitudinal shift, was typically 4% from the measured one and at worst 19% (12 crystals), but it gave a stable ferromagnet (hcp Co) a large imaginary mode in two programs."}, "notes": ["The force constants are from frozen waves at 14 distinct wavevectors, on a superlattice that is at least 12 Å across. The softest waves were calculated again with more k-points.", "The electrons are smeared by 0.15 eV, which weakens any anomaly that comes from the Fermi surface.", "The sums over the modes are given whether or not the crystal survives to each temperature, and leave out anharmonicity, thermal expansion, the electrons' part and the spins' part.", "The k-points can move a metal's low modes far: in our tests a denser mesh raised one by half in one metal, and made a large imaginary one real in another.", "The spectrum is that of this magnetic state, and weak moments that the real metal lacks could hide an instability.", "An instability that the Fermi surface causes between the calculated wavevectors could be missed, as could a weak one to a uniform strain.", "The Debye temperature is that of a Debye spectrum with the same mean frequency, and can lie far from the usual one, which rests on the sound waves.", "Wavevectors q are in the reciprocal axes of the conventional cell.", "The remaining notes are on the crystal's structure and ground state.", "Without a U, r²SCAN+rVV10 can turn an insulating oxide or halide with moments into a metal."], "caution": "Some of these results are doubtful; see the notes after them.", "structure": {"cell": {"a": 10.19, "b": 3.186, "c": 6.666, "beta": 118.82}, "sites": [["Cu", "4i", 0.0908, 0, 0.3851], ["Se", "4i", 0.436, 0, 0.1057], ["F", "4i", 0.3118, 0, 0.4012]], "relaxed_in": "r²SCAN+rVV10", "starting_structure": "a calculated one from the Alexandria database"}, "values": {"has_imaginary_modes": false, "highest_frequency_cm-1": 318, "optical_frequencies_at_gamma_cm-1": [90, 98, 103, 118, 122, 164, 193, 218, 223, 242, 250, 277, 281, 309, 318], "frequencies_at_zone_boundary_cm-1": {"q = (1, 0, 1/2)": [24, 33, 77, 82, 88, 88, 113, 126, 165, 202, 218, 226, 247, 256, 274, 277, 311, 311], "q = (1, 0, 0)": [41, 52, 61, 65, 93, 98, 127, 137, 148, 197, 218, 226, 248, 259, 269, 280, 311, 314], "q = (0, 0, 1/2)": [47, 47, 50, 50, 68, 93, 131, 142, 152, 195, 215, 222, 249, 261, 263, 278, 311, 316], "q = (1/2, 1/2, 0)": [73, 88, 98, 98, 114, 119, 134, 169, 183, 187, 189, 212, 224, 267, 299, 305, 313, 317], "q = (1/2, 1/2, 1/2)": [77, 81, 93, 98, 118, 124, 132, 172, 175, 187, 190, 213, 222, 268, 302, 302, 314, 315]}, "dispersion_cm-1": {"(ζ, 0, 0)": {"ζ = 0": [0, 0, 0, 90, 98, 103, 118, 122, 164, 193, 218, 223, 242, 250, 277, 281, 309, 318], "ζ = 1/4*": [15, 16, 27, 87, 94, 102, 120, 124, 162, 194, 218, 224, 244, 250, 277, 280, 311, 317], "ζ = 1/2": [29, 31, 49, 80, 89, 101, 124, 128, 158, 196, 218, 226, 249, 249, 276, 278, 312, 315], "ζ = 3/4*": [38, 45, 59, 71, 90, 100, 126, 133, 152, 197, 218, 226, 249, 255, 272, 279, 312, 314], "ζ = 1": [41, 52, 61, 65, 93, 98, 127, 137, 148, 197, 218, 226, 248, 259, 269, 280, 311, 314]}, "(0, ζ, 0)": {"ζ = 0": [0, 0, 0, 90, 98, 103, 118, 122, 164, 193, 218, 223, 242, 250, 277, 281, 309, 318], "ζ = 1/4*": [36, 57, 85, 96, 99, 120, 122, 155, 167, 185, 194, 203, 233, 263, 289, 294, 311, 314], "ζ = 1/2": [73, 89, 90, 106, 113, 124, 126, 173, 175, 186, 194, 214, 223, 267, 298, 306, 314, 315], "ζ = 3/4*": [60, 75, 76, 90, 107, 108, 121, 156, 172, 197, 205, 207, 237, 262, 283, 297, 309, 314], "ζ = 1": [41, 52, 61, 65, 93, 98, 127, 137, 148, 197, 218, 226, 248, 259, 269, 280, 311, 314]}, "(0, 0, ζ)": {"ζ = 0": [0, 0, 0, 90, 98, 103, 118, 122, 164, 193, 218, 223, 242, 250, 277, 281, 309, 318], "ζ = 1/8*": [11, 13, 19, 86, 94, 101, 121, 125, 163, 193, 218, 223, 243, 250, 277, 280, 310, 317], "ζ = 1/4*": [23, 25, 36, 77, 84, 97, 126, 130, 160, 194, 217, 222, 248, 249, 276, 277, 312, 315], "ζ = 3/8*": [36, 38, 47, 64, 74, 94, 130, 138, 156, 195, 216, 222, 249, 254, 270, 278, 312, 315], "ζ = 1/2": [47, 47, 50, 50, 68, 93, 131, 142, 152, 195, 215, 222, 249, 261, 263, 278, 311, 316]}}, "density_of_states": {"bin_width_cm-1": 20, "percent_of_modes": [0, 2, 4, 7, 12, 7, 8, 3, 7, 8, 8, 4, 4, 6, 7, 13]}, "mean_frequency_cm-1": 180, "mean_frequency_by_element_cm-1": {"Cu": 158, "Se": 148, "F": 235}, "debye_temperature_of_the_mean_frequency_K": 346, "widest_gap_cm-1": 0, "zero_point_energy_meV_per_atom": 33.6, "vibrational_free_energy_meV_per_atom": {"50 K": 33, "100 K": 29, "200 K": 10, "298 K": -19, "600 K": -151, "1000 K": -386}, "vibrational_entropy_J_per_K_mol_atoms": {"50 K": 3.9, "100 K": 11.4, "200 K": 24.1, "298 K": 33.0, "600 K": 49.8, "1000 K": 62.4}, "isochoric_heat_capacity_J_per_K_mol_atoms": {"50 K": 7.0, "100 K": 14.8, "200 K": 21.3, "298 K": 23.1, "600 K": 24.5, "1000 K": 24.8}, "isochoric_specific_heat_at_298_K_J_per_g_K": 0.43, "mean_on_site_force_constant_N_per_m": {"Cu": 119, "Se": 130, "F": 68}, "rms_displacement_along_one_axis_at_298_K_Å": null, "rms_displacement_along_one_axis_at_0_K_Å": null, "rms_displacement_by_axis_at_298_K_Å": null}, "ground_state": {"method": "r²SCAN+rVV10", "program": "dft", "energy_above_hull_meV_per_atom": 84, "magnetic_order": "antiferromagnetic"}, "notes_on_the_results": {"notes": ["No mode is imaginary at the wavevectors that were calculated. Between them the interpolation dips to 3i cm⁻¹ in a few modes, which is probably its own error.", "The zone's boundary is listed only where a wave doubles the cell. The softest mode there has 51% of its kinetic energy on Se, 38% on Cu and 11% on F, and moves the atoms mostly along b.", "The spectrum has no gap wider than 6 cm⁻¹.", "The displacements are unsettled and may be far off, and the sums at 50 to 200 K are less sure than the rest, since they rest on the longest waves, which the interpolation makes too soft.", "The forces are those of its calculated antiferromagnetic order at 0 K.", "The dispersion's lines are in the reciprocal axes of the conventional cell, and run from Γ up to the wave that doubles the primitive cell. A point with * is interpolated, which is least sure for the lowest branches, and can make a real mode imaginary. Here the interpolation may well make the lowest modes too soft.", "The remaining notes are on the crystal's structure and ground state.", "DFT often gives a metal weak moments that the real one lacks, so this one's may not be real."]}, "run_times": {"this_property": ["r²SCAN+rVV10 single point, 109 runs (spin-polarised): from 53 s (12 atoms, 480 k-points) to 23 min (48 atoms, 120 k-points) on 16 vCPUs, summing to 12 h.", "r²SCAN+rVV10 single point, 5 runs (24 atoms, 576 k-points, spin-polarised): 5.2 to 8.2 min each on 32 vCPUs (Intel Xeon), summing to 31 min.", "phonopy, phonon spectrum and thermal properties from given force constants (6 atoms): 2 s on 4 vCPUs (AMD EPYC).", "phonopy, phonon density of states from given force constants (6 atoms): 1 s on 4 vCPUs (AMD EPYC).", "phonopy, phonon dispersion from given force constants (6 atoms): 2 s on 4 vCPUs (AMD EPYC).", "Together these used 215 vCPU-hours."]}}